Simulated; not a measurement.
{"formula": "Ti2Se", "space_group": "Pnnm", "property": "surface energy and work function", "of": {"face": "(0 1 0)", "termination": "Ti, with TiSe at 0.47 Å beneath it as cut"}, "method": {"name": "r²SCAN on a slab", "program": "dft", "known_error": "In our r²SCAN tests on four faces of Fe and Ni, work functions were 0.25 to 1.0 eV too low, and Fe's mean surface energy matched measurement; other magnets' are untested."}, "notes": ["Those differ slightly, which adds to the error of any difference between the runs, and can by itself fail a check.", "The slab was started in the crystal's magnetic order, and no other was tried at the face.", "The surface stress is rough: in our test on one face of a metal, it went from 0.8 to 1.9 N/m with the mesh and the thickness.", "The cut breaks 29.8 Ti–Se (2.56 to 2.72 Å) and 19.8 Ti–Ti (3.15 to 3.38 Å) bonds per nm², for the two new faces together.", "The slab is bare and stoichiometric. A learned potential (PET-OMat) chose its cut and starting positions, from which r²SCAN relaxed it. A reconstruction may have been missed, and no other thickness was tried."], "caution": "The crystal's structure or ground state is in some doubt; see the notes after the results.", "values": {"surface_energy_J_per_m2": 1.42, "work_function_eV": 3.93, "tensile_surface_stress_averaged_over_directions_N_per_m": 1.3, "outer_atoms_move_out_from_slab_middle_A": {"Ti": -0.22}}, "structure": {"cell": {"a": 11.722, "b": 14.488, "c": 3.439}, "sites": [["Ti", "4g", 0.0291, 0.1086, 0], ["Ti", "4g", 0.0867, 0.5765, 0], ["Ti", "4g", 0.3129, 0.7055, 0], ["Ti", "4g", 0.3554, 0.4795, 0], ["Ti", "4g", 0.3861, 0.9257, 0], ["Ti", "4g", 0.4069, 0.2382, 0], ["Se", "4g", 0.0662, 0.294, 0], ["Se", "4g", 0.1878, 0.8501, 0], ["Se", "4g", 0.2544, 0.0863, 0]], "relaxed_in": "r²SCAN", "starting_structure": "a measured one from the Crystallography Open Database", "slab": {"atoms": 72, "thickness_A": 14.5, "surface_cell": {"a": 6.88, "b": 11.72, "gamma": 90.0}}}, "ground_state": {"method": "r²SCAN", "program": "dft", "energy_above_hull_meV_per_atom": 0, "magnetic_order": "antiferromagnetic", "kind_of_order_is_decided_in_this_method": false}, "notes_on_the_results": {"notes": ["The remaining notes are on the crystal's structure and ground state.", "The magnetic order is undecided, since the lowest states are too close to rank with confidence. Only some starts reach its moments, and DFT often gives such a metal moments that the real one lacks, so this one's may not be real."]}, "run_times": {"this_property": ["The learned potential PET-OMat, first guess at the structure, which DFT may not use (72 atoms): 13 s on 4 vCPUs (AMD EPYC).", "The learned potential PET-OMat, screening and relaxations of candidate slabs, 2 runs (at most 96 atoms): 46 s (1 face) and 51 s (2 faces) on 16 vCPUs (Intel Xeon).", "r²SCAN relaxation in a fixed cell (72 atoms, 18 k-points, spin-polarised, cell with vacuum, 5 steps): 1.8 h on 16 vCPUs (AMD EPYC).", "r²SCAN single point, 3 runs (72 atoms, spin-polarised): from 6.4 min (200 k-points) to 8.3 min (32 k-points, cell with vacuum) on 32 vCPUs (AMD EPYC), summing to 22 min.", "r²SCAN single point, 2 runs (72 atoms, spin-polarised, cell with vacuum): 5.3 min (32 k-points) and 5.3 min (40 k-points) on 16 vCPUs (AMD EPYC).", "r²SCAN relaxation in a fixed cell, 2 runs (72 atoms, spin-polarised, cell with vacuum, 6 steps): 6.5 min (18 k-points) and 9.8 min (24 k-points) on 16 vCPUs (AMD EPYC).", "Together these used 48 vCPU-hours.", "These runs were for 3 cuts of its faces together."]}}